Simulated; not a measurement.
{"series": "Single impacts of Ar at 50 eV on bare Si₀.₅Ge₀.₅(100), with buckled dimers (p(2×2)), aimed at point 1 of an evenly scattered sequence", "what_changes": "the angle from the normal", "about": "These values are gathered from the members' own records, and the series may have further members that aren't given here. A pair of members is compared in the methods that have both. The methods disagree on it if two put it in opposite orders, each by more than any stated margin, and it's otherwise too close to tell if one is within that margin. Signs are counted likewise. A percentage is null where the mean size is within the margin. Agreement between methods doesn't show that they're right.", "quantities": [{"quantity": "the share of its energy that the projectile takes away, in %", "methods_and_checks": ["Each value is from one trajectory of a neutral atom into a slab at rest, by Born–Oppenheimer dynamics in VASP in the functional that is named. It hasn't been checked against measurements. The periodic cells are small, which can change what leaves and the damage. Such cells were tested against much larger ones with Ar, on a learned potential. Where either cell lost an atom off its top, both lost as many in about 70%. The counts of broken bonds differed by 28% of their mean. Bonds are judged by distance."], "members": [{"member": "0°", "note": "It's left out, since recoils collided across the periodic cell's side. Its own record lists a doubt."}, {"member": "30°", "note": "In r²SCAN: The Ar is reflected, and keeps 29.79 eV (59.6% of its energy). Nothing else leaves within 532 fs. Once relaxed, atoms of the slab that have moved by over 1 Å: 2 Ge and 1 Si (the deepest began 0.9 Å beneath the host's top). The furthest move is 2.88 Å. Bonds between its remaining atoms that are broken: 1 Ge–Ge and 1 Ge–Si. New ones: 2 Ge–Ge, 2 Ge–Si and 1 Si–Si (2.42 to 2.71 Å). Its own record lists a doubt.", "r²SCAN": 59.6}, {"member": "55°", "note": "In r²SCAN: The Ar is reflected, and keeps 34.95 eV (69.9% of its energy). Nothing else leaves within 555 fs. Once relaxed, atoms of the slab that have moved by over 1 Å: 1 Ge and 1 Si (the deepest began 0.9 Å beneath the host's top). The furthest move is 2.27 Å. Bonds between its remaining atoms that are broken: 2 Ge–Si, 1 Ge–Ge and 1 Si–Si. New ones: 4 Ge–Si, 2 Si–Si and 1 Ge–Ge (2.38 to 2.71 Å). Its own record lists a doubt.", "r²SCAN": 69.9}, {"member": "75°", "note": "In r²SCAN: The Ar is reflected, and keeps 48.81 eV (97.6% of its energy). Nothing else leaves within 180 fs. No bond is left broken or new. Its own record lists a doubt.", "r²SCAN": 97.6}]}, {"quantity": "the projectile's greatest depth beneath the host's highest atom, in Å", "methods_and_checks": ["Each value is from one trajectory of a neutral atom into a slab at rest, by Born–Oppenheimer dynamics in VASP in the functional that is named. It hasn't been checked against measurements."], "members": [{"member": "0°", "note": "Its own record lists a doubt.", "r²SCAN": 0.72}, {"member": "30°", "note": "Its own record lists a doubt.", "r²SCAN": -0.27}, {"member": "55°", "note": "Its own record lists a doubt.", "r²SCAN": -0.49}, {"member": "75°", "note": "Its own record lists a doubt.", "r²SCAN": -1.44}]}, {"quantity": "the greatest kinetic energy of any of the slab's atoms, in eV", "methods_and_checks": ["Each value is from one trajectory of a neutral atom into a slab at rest, by Born–Oppenheimer dynamics in VASP in the functional that is named. It hasn't been checked against measurements."], "members": [{"member": "0°", "note": "Its own record lists a doubt.", "r²SCAN": 22.53}, {"member": "30°", "note": "Its own record lists a doubt.", "r²SCAN": 13.06}, {"member": "55°", "note": "Its own record lists a doubt.", "r²SCAN": 6.4}, {"member": "75°", "note": "Its own record lists a doubt.", "r²SCAN": 0.58}]}, {"quantity": "the potential energy at the step with the greatest force on the projectile, in eV", "methods_and_checks": ["Single points in VASP on structures from one r²SCAN trajectory for each member, counted from the slab at rest and the projectile far away. All the methods share those structures, and what an impact leaves is partly chance, so their agreement doesn't make a jump between members a trend. No such energy has been checked against a measurement."], "members": [{"member": "0°", "note": "Its own record lists a doubt.", "r²SCAN": 21.71, "r²SCAN+rVV10": 21.55, "PBEsol": 20.9, "RPBE": 22.14}, {"member": "30°", "note": "Its own record lists a doubt.", "r²SCAN": 15.7, "r²SCAN+rVV10": 15.55, "PBEsol": 14.96, "RPBE": 16.1}, {"member": "55°", "note": "Its own record lists a doubt.", "r²SCAN": 10.73, "r²SCAN+rVV10": 10.57, "PBEsol": 10.11, "RPBE": 11.41}, {"member": "75°", "note": "Its own record lists a doubt.", "r²SCAN": 4.06, "r²SCAN+rVV10": 3.93, "PBEsol": 3.65, "RPBE": 4.5, "HSE06": 4.21}], "agreement": {"margin": 0.2, "all methods": {"on_each_member's_sign": {"agree": 4, "disagree": 0}, "on_each_pair's_order": {"agree": 6, "disagree": 0}}, "r²SCAN+rVV10 against r²SCAN": {"on_each_member's_sign": {"agree": 4, "disagree": 0}, "on_each_pair's_order": {"agree": 6, "disagree": 0}, "mean_difference": -0.15, "mean_absolute_difference_as_percent_of_the_mean_size": 1.1, "mean_absolute_difference_in_changes_between_members_as_percent_of_their_mean_size": 0.2}, "PBEsol against r²SCAN": {"on_each_member's_sign": {"agree": 4, "disagree": 0}, "on_each_pair's_order": {"agree": 6, "disagree": 0}, "mean_difference": -0.645, "mean_absolute_difference_as_percent_of_the_mean_size": 4.9, "mean_absolute_difference_in_changes_between_members_as_percent_of_their_mean_size": 2.3}, "RPBE against r²SCAN": {"on_each_member's_sign": {"agree": 4, "disagree": 0}, "on_each_pair's_order": {"agree": 6, "disagree": 0}, "mean_difference": 0.488, "mean_absolute_difference_as_percent_of_the_mean_size": 3.7, "mean_absolute_difference_in_changes_between_members_as_percent_of_their_mean_size": 1.5}}}, {"quantity": "the lasting energy of the relaxed slab and of all that left it, in eV", "methods_and_checks": ["Single points in VASP on structures from one r²SCAN trajectory for each member, counted from the slab at rest and the projectile far away. All the methods share those structures, and what an impact leaves is partly chance, so their agreement doesn't make a jump between members a trend. No such energy has been checked against a measurement. The periodic cells are small, which can change what leaves and the damage. Such cells were tested against much larger ones with Ar, on a learned potential. Where either cell lost an atom off its top, both lost as many in about 70%. The counts of broken bonds differed by 28% of their mean. Bonds are judged by distance."], "members": [{"member": "0°", "note": "It's left out, since recoils collided across the periodic cell's side. Its own record lists a doubt."}, {"member": "30°", "note": "One k-point couples the damage to its periodic images, so each method's value includes +0.66 eV, by which a shifted 2×2 mesh changes r²SCAN's on the same structures. Its own record lists a doubt.", "r²SCAN": 3.33, "r²SCAN+rVV10": 3.25, "PBEsol": 2.54, "RPBE": 2.94}, {"member": "55°", "note": "One k-point couples the damage to its periodic images, so each method's value includes +0.51 eV, by which a shifted 2×2 mesh changes r²SCAN's on the same structures. Its own record lists a doubt.", "r²SCAN": 2.85, "r²SCAN+rVV10": 2.8, "PBEsol": 2.45, "RPBE": 2.59}, {"member": "75°", "note": "No bond is left broken or new. Its own record lists a doubt."}], "agreement": {"margin": 0.3, "all methods": {"on_each_member's_sign": {"agree": 2, "disagree": 0}, "on_each_pair's_order": {"agree": 0, "disagree": 0, "too_close_to_tell": 1}}, "r²SCAN+rVV10 against r²SCAN": {"on_each_member's_sign": {"agree": 2, "disagree": 0}, "on_each_pair's_order": {"agree": 1, "disagree": 0}, "mean_difference": -0.065, "mean_absolute_difference_as_percent_of_the_mean_size": 2.1, "mean_absolute_difference_in_changes_between_members_as_percent_of_their_mean_size": 6.2}, "PBEsol against r²SCAN": {"on_each_member's_sign": {"agree": 2, "disagree": 0}, "on_each_pair's_order": {"agree": 0, "disagree": 0, "too_close_to_tell": 1}, "mean_difference": -0.595, "mean_absolute_difference_as_percent_of_the_mean_size": 19.3, "mean_absolute_difference_in_changes_between_members_as_percent_of_their_mean_size": 81.3}, "RPBE against r²SCAN": {"on_each_member's_sign": {"agree": 2, "disagree": 0}, "on_each_pair's_order": {"agree": 1, "disagree": 0}, "mean_difference": -0.325, "mean_absolute_difference_as_percent_of_the_mean_size": 10.5, "mean_absolute_difference_in_changes_between_members_as_percent_of_their_mean_size": 27.1}}}]}